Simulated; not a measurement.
{"formula": "InP", "space_group": "F-43m", "property": "a dopant's or impurity's charge states, levels and formation energy", "of": {"defect": "interstitial Ti"}, "series": ["Guests between the atoms in InP (F-43m)", "Ti between the atoms in different crystals"], "results": {"r²SCAN+rVV10": {"method": {"name": "r²SCAN+rVV10 supercell at one k-point, searched from several starting structures in PBEsol, corrected for its size, and set against HSE06's band edges, with the energies of the states that are stable or nearly so from a larger supercell of 128 atoms at four k-points", "program": "VASP 6.6.1 for the supercells and the alignment of the band edges, and our DFT code for the host's permittivities, gap in HSE06 and competing phases, with our own scripts for the search, the relaxations and the size correction", "known_error": "As it's run here, against 10 measured levels of interstitials (all in Si or Ge), this method was 0.08 eV off on average, or 7% of the gap (18% at worst), where guessing mid-gap is 27% off. Any that it didn't find in the gap (2) count as at its edge. That passed our mark. The tests of the method as it's run here weren't blind: the calculation, and our rules for which values count, were refined after results on those cases had been seen, though nothing was fitted to them. Formation energies were checked only for 8 interstitial 3d metals in Si, and were 0.43 eV (16%) from measured ones on average, and mostly too low.", "formation_energies": "They are VASP's, all lowered by 0.06 eV, which is our DFT code's difference from it on single points at a charge of +2, each with its own elements. That is because VASP's PAW files here are lighter."}, "values": {"host_band_gap_in_HSE06_eV": 1.42, "stable_charges": [3, 2, 1, 0], "further_charges_may_be_stable": true, "transition_levels": [{"charges": "+3/+2", "above_valence_band_eV": 0.49, "below_conduction_band_eV": 0.93}, {"charges": "+2/+1", "above_valence_band_eV": 1.14, "below_conduction_band_eV": 0.27}, {"charges": "+1/0", "above_valence_band_eV": null, "below_conduction_band_eV": null}], "formation_energy_with_fermi_level_at_valence_band_top_eV": {"+3": 1.01, "+2": 1.5, "+1": 2.64, "0": null}, "formation_energy_with_fermi_level_in_mid_gap_eV": 2.91, "growth_for_these_energies": {"favours_the_defect": "most", "chemical_potentials_from_elements_at_0_K_eV": {"Ti": -1.98}, "in_equilibrium_with": ["elemental In", "solid TiP from the Materials Project"]}, "unpaired_electrons": {"+3": 1, "+2": 2, "+1": 3}, "capture_of_a_carrier": {"check_of_the_relaxation_energy": {"method": "r²SCAN+rVV10 in VASP, on its own structures, corrected for each cell's size", "in_the_first_supercell_at_one_k_point_eV": 0.18, "in_128_atoms_with_four_k_points_eV": 0.21}, "charge_before": 3, "captures": "electron", "zero_phonon_line_eV": 0.93, "relaxation_energy_eV": 0.18, "mean_phonon_energy_meV": 31, "huang_rhys_factor": 5.7, "classical_barrier_to_nonradiative_capture_eV": 0.78, "emission_peak_if_radiative_eV": 0.75, "emission_width_at_300_K_eV": 0.24}}, "bader_charges": {"method": "Bader's partition of r²SCAN+rVV10's density in our DFT code, on VASP's structures and spins, in units of e. They are usually much smaller than formal charges.", "by_the_cell's_charge": {"+4": {"guest": 1.56, "nearest_neighbours": [{"element": "P", "count": 4, "mean_charge": -1.06, "in_the_perfect_crystal": -0.97}]}, "+3": {"guest": 1.45, "nearest_neighbours": [{"element": "P", "count": 4, "mean_charge": -1.08, "in_the_perfect_crystal": -0.97}]}, "+2": {"guest": 1.3, "nearest_neighbours": [{"element": "P", "count": 4, "mean_charge": -1.1, "in_the_perfect_crystal": -0.97}]}, "+1": {"guest": 1.09, "nearest_neighbours": [{"element": "In", "count": 4, "mean_charge": 0.87, "in_the_perfect_crystal": 0.97}, {"element": "P", "count": 6, "mean_charge": -1.04, "in_the_perfect_crystal": -0.97}]}}}, "second_code": {"method": "Our DFT code repeated the stable states in r²SCAN+rVV10 as single points on VASP's structures and spins, with its own PAW files and its own energies of the elements. It then searched each for a lower electronic state, with the spin free and the atoms held. The structures, the band edges, any change in a larger supercell and any hydrogen-like estimate are taken from the first calculation, so those aren't checked.", "levels_above_valence_band": {"(+3/+2)": {"VASP_eV": 0.49, "dft_eV": 0.49, "difference_as_percent_of_the_gap": 0.4}, "(+2/+1)": {"VASP_eV": 1.14, "dft_eV": 1.14, "difference_as_percent_of_the_gap": -0.1}}, "formation_energy_from_the_elements_in_mid_gap": {"VASP_eV": 1.0, "dft_eV": 0.94, "difference_as_percent": -6.3}, "search_by_charge": {"+4": "It found no state more than 0.05 eV lower.", "+3": "It found no state more than 0.05 eV lower.", "+2": "It found no state more than 0.05 eV lower.", "+1": "It found no state more than 0.05 eV lower."}}}, "HSE06": {"method": {"name": "HSE06 supercell at one k-point, with the atoms relaxed from where r²SCAN+rVV10 left them after a search in PBEsol, and corrected for its size, with r²SCAN+rVV10's changes of energy in a larger supercell of 128 atoms at four k-points", "program": "Our DFT code, after the semilocal runs in VASP 6.6.1, with our own scripts for the search, the relaxations and the size correction", "known_error": "As it's run here, against 9 measured levels of interstitials (all in Si or Ge), this method was 0.13 eV off on average, or 12% of the gap (28% at worst), where guessing mid-gap is 26% off. Any that it didn't find in the gap (2) count as at its edge. That missed our pass mark, since it lacked over a fifth of the levels. It gave no value for 1 more. The tests of the method as it's run here weren't blind: the calculation, and our rules for which values count, were refined after results on those cases had been seen, though nothing was fitted to them."}, "values": {"host_band_gap_eV": 1.42, "stable_charges": [4, 3, 2, 1, 0], "further_charges_may_be_stable": true, "transition_levels": [{"charges": "+4/+3", "above_valence_band_eV": 0.13, "below_conduction_band_eV": 1.29}, {"charges": "+3/+2", "above_valence_band_eV": 0.41, "below_conduction_band_eV": 1.01}, {"charges": "+2/+1", "above_valence_band_eV": 1.21, "below_conduction_band_eV": 0.21}, {"charges": "+1/0", "above_valence_band_eV": null, "below_conduction_band_eV": null}], "capture_of_a_carrier": {"check_of_the_relaxation_energy": {"method": "r²SCAN+rVV10 in VASP, on its own structures, corrected for each cell's size", "in_the_first_supercell_at_one_k_point_eV": 0.18, "in_128_atoms_with_four_k_points_eV": 0.21}, "charge_before": 3, "captures": "electron", "zero_phonon_line_eV": 1.01, "relaxation_energy_eV": 0.21, "mean_phonon_energy_meV": 34, "huang_rhys_factor": 6.3, "classical_barrier_to_nonradiative_capture_eV": 0.75, "emission_peak_if_radiative_eV": 0.8, "emission_width_at_300_K_eV": 0.26}}}, "DD-RSH-CAM": {"method": {"name": "DD-RSH-CAM supercell at one k-point, with the atoms relaxed from where r²SCAN+rVV10 left them after a search in PBEsol, and corrected for its size, with r²SCAN+rVV10's changes of energy in a larger supercell of 128 atoms at four k-points", "program": "Our DFT code, after the semilocal runs in VASP 6.6.1, with our own scripts for the search, the relaxations and the size correction", "known_error": "As it's run here, against 9 measured levels of interstitials (all in Si or Ge), this method was 0.23 eV off on average, or 20% of the gap (54% at worst), and mostly too high, where guessing mid-gap is 26% off. Any that it didn't find in the gap (2) count as at its edge. That missed our pass mark, since it lacked over a fifth of the levels. It gave no value for 1 more. The tests of the method as it's run here weren't blind: the calculation, and our rules for which values count, were refined after results on those cases had been seen, though nothing was fitted to them."}, "values": {"host_band_gap_eV": 1.45, "stable_charges": [4, 3, 2, 1, 0], "further_charges_may_be_stable": true, "transition_levels": [{"charges": "+4/+3", "above_valence_band_eV": 0.01, "below_conduction_band_eV": 1.44}, {"charges": "+3/+2", "above_valence_band_eV": 0.35, "below_conduction_band_eV": 1.1}, {"charges": "+2/+1", "above_valence_band_eV": 1.37, "below_conduction_band_eV": 0.08}, {"charges": "+1/0", "above_valence_band_eV": null, "below_conduction_band_eV": null}], "capture_of_a_carrier": {"check_of_the_relaxation_energy": {"method": "r²SCAN+rVV10 in VASP, on its own structures, corrected for each cell's size", "in_the_first_supercell_at_one_k_point_eV": 0.18, "in_128_atoms_with_four_k_points_eV": 0.21}, "charge_before": 3, "captures": "electron", "zero_phonon_line_eV": 1.1, "relaxation_energy_eV": 0.21, "mean_phonon_energy_meV": 35, "huang_rhys_factor": 6.0, "classical_barrier_to_nonradiative_capture_eV": 0.93, "emission_peak_if_radiative_eV": 0.89, "emission_width_at_300_K_eV": 0.26}}}}, "agreement": "The functionals r²SCAN+rVV10, HSE06 and DD-RSH-CAM agree that this defect can turn positive (a donor level), but not on its charges: in r²SCAN+rVV10 it is stable at a charge of +3, +2, +1 and 0; in HSE06 and DD-RSH-CAM at +4, +3, +2, +1 and 0. A level counts here however deep it is, and needn't dope the crystal. In r²SCAN+rVV10 a state at a disputed charge isn't counted, so that difference may not be real. Further charges may be stable in each. Of the levels that can be compared, (+2/+1) differs most: r²SCAN+rVV10, HSE06 and DD-RSH-CAM put it 80%, 85% and 94% of the way up their gaps, and differ by 14% of the gap. Levels that aren't settled in r²SCAN+rVV10, HSE06 and DD-RSH-CAM are left out of this comparison, and may differ more. These results aren't independent: the hybrids start from r²SCAN+rVV10's structures and spins, or from each other's, and try no other charge, and r²SCAN+rVV10 takes HSE06's band edges.", "formation_energy_from_the_elements_in_mid_gap": {"about": "The guest comes from its element at 0 K, and any atom that it replaces returns to its own, so no compound limits their chemical potentials. The Fermi level is in the middle of HSE06's gap, and each method has its own lowest charge there. The elements have r²SCAN's structures and magnetic orders in each method, but for weak moments and moves worth under 0.05 eV, and any change that r²SCAN found in a larger supercell is added in each. Unless it's noted otherwise, the r²SCAN and rev-vdW-DF2 values are VASP's, shifted by our DFT code's difference from it on single points in r²SCAN. The HSE06 value comes from the same code and supercells as its levels, with no dispersion forces. The rev-vdW-DF2 value comes from single points in VASP on r²SCAN's structures and spins, at each charge within 0.5 eV of the lowest in r²SCAN. HSE06's and rev-vdW-DF2's formation energies haven't been checked against measurements. HSE06's value rests on elemental Ti, and a hybrid is poorly suited to a metal with partly filled d bands.", "r²SCAN+rVV10": {"program": "VASP, shifted towards our DFT code", "charge": 2, "energy_eV": 0.94}, "HSE06": {"program": "our DFT code", "charge": 2, "energy_eV": 0.74, "by_charge_with_fermi_level_at_valence_band_top_eV": {"+4": -1.21, "+3": -1.08, "+2": -0.67, "+1": 0.54}}, "rev-vdW-DF2": {"program": "VASP, shifted towards our DFT code", "charge": 2, "energy_eV": 1.25}, "agreement": {"on_the_sign": "they agree", "spread_eV": 0.51, "spread_as_percent_of_the_mean_size": 52}}, "explaining_quantities": {"about": "These are for the first supercell, and the charges that came out stable, except those whose energy is only an estimate. Each functional relaxes from the last one's structure, and stops once it's predicted to gain under 8 meV more (16 in r²SCAN, after its first step), so distances may be a few hundredths of an Å off its own minimum, or still the last one's. One k-point can split bonds that should be equal, by as much as 6% for a soft centre in a narrow gap, and so a splitting of that size doesn't show a real distortion. A guest's move off its site may be false too. Orbitals are Kohn–Sham ones at the supercell's one k-point, which misses the band edges, and count from that functional's own valence-band top with no correction for the cell's charge, so they aren't transition levels. The nearest atoms needn't all be bonded.", "host_band_edges_on_r²SCAN+rVV10's_structure_with_the_mean_potentials_aligned": {"r²SCAN+rVV10": {"valence_band_top_eV": 0.0, "conduction_band_bottom_eV": 1.06}, "HSE06": {"valence_band_top_eV": -0.24, "conduction_band_bottom_eV": 1.18}}, "host_static_permittivity_in_r²SCAN_principal_values": [12.5, 12.5, 12.5], "r²SCAN+rVV10": {"moments_and_shares": "within VASP's atomic spheres", "by_charge": {"+4": {"is_settled": false, "nearest_atoms_Å": {"P": [2.42, 2.42, 2.42, 2.42]}, "largest_move_of_a_host_atom_Å": 0.22, "the_cell's_moment_μB": 0, "highest_filled_orbital": {"eV": -0.31, "percent_on_the_guest": 4}, "lowest_empty_orbital": {"eV": 0.61, "percent_on_the_guest": 62}}, "+3": {"nearest_atoms_Å": {"P": [2.45, 2.45, 2.46, 2.46]}, "largest_move_of_a_host_atom_Å": 0.2, "the_cell's_moment_μB": 1, "moment_on_the_guest_μB": 0.71, "highest_filled_orbital": {"eV": 0.41, "percent_on_the_guest": 65}, "lowest_empty_orbital": {"eV": 0.97, "percent_on_the_guest": 66}}, "+2": {"nearest_atoms_Å": {"P": [2.46, 2.47, 2.55, 2.56], "In": [3.07]}, "largest_move_of_a_host_atom_Å": 0.19, "the_cell's_moment_μB": 2, "moment_on_the_guest_μB": 1.24, "highest_filled_orbital": {"eV": 0.78, "percent_on_the_guest": 67}, "lowest_empty_orbital": {"eV": 1.48, "percent_on_the_guest": 69}}, "+1": {"nearest_atoms_Å": {"In": [2.76, 2.77, 2.8, 2.81], "P": [2.85, 2.86, 2.87, 2.89, 2.9, 2.96]}, "largest_move_of_a_host_atom_Å": 0.25, "the_cell's_moment_μB": 3, "moment_on_the_guest_μB": 1.88, "highest_filled_orbital": {"eV": 0.92, "percent_on_the_guest": 77}, "lowest_empty_orbital": {"eV": 2.0, "percent_on_the_guest": 4}}}}, "HSE06": {"moments_and_shares": "Hirshfeld's and Voronoi's, in our DFT code", "by_charge": {"+4": {"nearest_atoms_Å": {"P": [2.41, 2.41, 2.41, 2.41]}, "largest_move_of_a_host_atom_Å": 0.22, "the_cell's_moment_μB": 0, "highest_filled_orbital": {"eV": -0.36, "percent_on_the_guest": 2}, "lowest_empty_orbital": {"eV": 1.12, "percent_on_the_guest": 42}}, "+3": {"no_atom_moved_in_this_functional": true, "nearest_atoms_Å": {"P": [2.45, 2.45, 2.46, 2.46]}, "largest_move_of_a_host_atom_Å": 0.2, "the_cell's_moment_μB": 1, "moment_on_the_guest_μB": 0.76, "highest_filled_orbital": {"eV": 0.02, "percent_on_the_guest": 45}, "lowest_empty_orbital": {"eV": 1.53, "percent_on_the_guest": 43}}, "+2": {"nearest_atoms_Å": {"P": [2.47, 2.48, 2.56, 2.56], "In": [3.07, 3.09]}, "largest_move_of_a_host_atom_Å": 0.19, "the_cell's_moment_μB": 2, "moment_on_the_guest_μB": 1.37, "highest_filled_orbital": {"eV": 0.5, "percent_on_the_guest": 46}, "lowest_empty_orbital": {"eV": 2.12, "percent_on_the_guest": 36}}, "+1": {"nearest_atoms_Å": {"In": [2.76, 2.77, 2.8, 2.8], "P": [2.86, 2.87, 2.88, 2.89, 2.89, 2.94]}, "largest_move_of_a_host_atom_Å": 0.24, "the_cell's_moment_μB": 3, "moment_on_the_guest_μB": 2.02, "highest_filled_orbital": {"eV": 0.78, "percent_on_the_guest": 59}, "lowest_empty_orbital": {"eV": 2.45, "percent_on_the_guest": 2}}}}, "DD-RSH-CAM": {"moments_and_shares": "Hirshfeld's and Voronoi's, in our DFT code", "by_charge": {"+4": {"nearest_atoms_Å": {"P": [2.4, 2.4, 2.41, 2.41]}, "largest_move_of_a_host_atom_Å": 0.22, "the_cell's_moment_μB": 0, "highest_filled_orbital": {"eV": -0.36, "percent_on_the_guest": 2}, "lowest_empty_orbital": {"eV": 1.3, "percent_on_the_guest": 39}}, "+3": {"nearest_atoms_Å": {"P": [2.46, 2.46, 2.47, 2.48]}, "largest_move_of_a_host_atom_Å": 0.19, "the_cell's_moment_μB": 1, "moment_on_the_guest_μB": 0.83, "highest_filled_orbital": {"eV": -0.32, "percent_on_the_guest": 1}, "lowest_empty_orbital": {"eV": 1.69, "percent_on_the_guest": 41}}, "+2": {"nearest_atoms_Å": {"P": [2.48, 2.49, 2.57, 2.57], "In": [3.08, 3.09, 3.09, 3.09, 3.09]}, "largest_move_of_a_host_atom_Å": 0.19, "the_cell's_moment_μB": 2, "moment_on_the_guest_μB": 1.45, "highest_filled_orbital": {"eV": 0.22, "percent_on_the_guest": 41}, "lowest_empty_orbital": {"eV": 2.36, "percent_on_the_guest": 26}}, "+1": {"nearest_atoms_Å": {"In": [2.77, 2.78, 2.8, 2.81], "P": [2.85, 2.87, 2.87, 2.89, 2.89, 2.93]}, "largest_move_of_a_host_atom_Å": 0.25, "the_cell's_moment_μB": 3, "moment_on_the_guest_μB": 2.06, "highest_filled_orbital": {"eV": 0.7, "percent_on_the_guest": 59}, "lowest_empty_orbital": {"eV": 2.54, "percent_on_the_guest": 2}}}}}, "structure": {"host": {"relaxed_in": "r²SCAN+rVV10", "relaxed_by": "our DFT code", "cell": {"a": 5.886}, "sites": [["In", "4a", 0, 0, 0], ["P", "4c", 0.25, 0.25, 0.25]], "starting_structure": "a measured one from the Crystallography Open Database"}, "defect_in_r²SCAN+rVV10": {"supercell_vectors_Å": [[-8.829, 0.0, 8.829], [0.0, 8.829, 8.829], [-8.829, 8.829, 0.0]], "the_16_nearest_atoms_from_the_guest_by_charge_Å": {"+4, not settled": [["P", 1.4, 1.39, -1.4], ["P", -1.4, 1.4, 1.4], ["P", -1.4, -1.4, -1.4], ["P", 1.4, -1.41, 1.4], ["In", 0.0, -3.15, 0.0], ["In", 0.01, 0.02, 3.16], ["In", 3.16, 0.02, 0.0], ["In", -3.16, 0.02, -0.01], ["In", -0.01, 0.02, -3.16], ["In", 0.0, 3.16, -0.01], ["P", -4.43, -1.5, 1.49], ["P", -1.49, -1.5, 4.44], ["P", 4.44, -1.5, -1.49], ["P", 1.49, -1.5, -4.44], ["P", 1.51, 4.44, 1.51], ["P", 1.5, -4.45, -1.5]], "+3": [["P", 1.4, -1.44, 1.4], ["P", -1.4, -1.45, -1.39], ["P", 1.45, 1.39, -1.42], ["P", -1.43, 1.39, 1.45], ["In", 0.0, 3.1, 0.0], ["In", -3.12, 0.01, 0.0], ["In", 0.0, 0.01, -3.12], ["In", 3.13, 0.0, 0.0], ["In", 0.0, 0.01, 3.14], ["In", 0.0, -3.15, 0.0], ["P", -1.5, 4.42, -1.49], ["P", 1.5, 4.42, 1.5], ["P", 1.49, -1.51, -4.43], ["P", -4.43, -1.51, 1.49], ["P", -4.44, 1.49, -1.5], ["P", -1.51, 1.49, -4.44]], "+2": [["P", 1.41, -1.44, 1.41], ["P", -1.42, -1.44, -1.41], ["P", -1.48, 1.46, 1.48], ["P", 1.48, 1.46, -1.48], ["In", 0.0, 3.07, 0.0], ["In", 0.04, 0.03, -3.09], ["In", -0.04, 0.03, 3.09], ["In", 3.09, 0.03, -0.04], ["In", -3.1, 0.03, 0.04], ["In", -0.01, -3.12, 0.0], ["P", 1.49, 4.42, 1.49], ["P", -1.49, 4.42, -1.49], ["P", 4.43, 1.49, 1.49], ["P", -1.5, 1.49, -4.43], ["P", 1.49, 1.49, 4.43], ["P", -4.43, 1.49, -1.49]], "+1": [["In", -1.6, 1.58, -1.6], ["In", 1.62, 1.57, 1.62], ["In", -1.58, -1.67, 1.6], ["In", 1.62, -1.65, -1.6], ["P", 0.01, 2.85, 0.01], ["P", -2.86, -0.04, 0.02], ["P", 0.03, -0.04, -2.87], ["P", -0.01, -0.04, 2.89], ["P", 2.9, -0.04, -0.01], ["P", 0.02, -2.96, 0.0], ["In", 1.49, 4.36, -1.46], ["In", -1.46, 4.36, 1.49], ["In", -4.37, 1.42, 1.49], ["In", 1.5, 1.43, -4.38], ["In", -4.37, -1.52, -1.45], ["In", -1.44, -1.51, -4.38]]}}}, "notes": {"on all the methods": ["Charges from +4 to −2 were calculated, in a supercell of 54 atoms whose images lie 12.5 Å apart. There, at one mean-value k-point, away from Γ, VASP relaxed 95 defect structures with PBEsol, and then, with r²SCAN+rVV10, the best at each charge that the defect held. A relaxation stops, often at its first step in the second functional, once it is predicted to gain under 4 meV more in the first or 8 meV in the second (16 after its first step), and that gain is counted. One that runs out of steps may have up to 50 meV left. The size correction (after Kumagai and Oba) uses a static permittivity of 12.5. Of the structures in PBEsol, 60 began from random places, at charges of +4, +3, +2, +1 and 0. Where PBEsol left other forms near the best there, the lowest few were relaxed in r²SCAN+rVV10 too. Last, three in PBEsol began from the best structure of a nearby charge. That stage found no clearly lower state that is counted. Since the first supercell's size can decide between close structures, one more of them, at a charge of +1, was relaxed in r²SCAN+rVV10 in a larger one too. For the charge +1 such a structure lies 0.14 eV (10% of HSE06's gap) below the earlier choice there, and about level with it in the first supercell. It takes that one's place in both cells. A structure that was replaced didn't go on to the hybrids, in which it could be the lower.", "Only its likeliest places and some random ones were calculated, so a lower one may have been missed.", "A guest that takes a host atom's site, and leaves that atom between the others, can count as this defect too, but the search often misses such forms. The values aren't compared with those of the two as separate defects, which may cost less.", "Only the nearest neighbours are listed, so longer bonds may be left out.", "Every value leaves out spin–orbit coupling, which in r²SCAN+rVV10 narrows the host's gap by 0.03 eV (3%).", "The host was relaxed with its symmetry kept. On a coarser k-mesh that both codes took, VASP's gap with the supercell's PAW files differs from our DFT code's in HSE06 by −0.004 eV (−0.2%), and in DD-RSH-CAM by −0.016 eV (−1.1%).", "DD-RSH-CAM's share of exact exchange comes from the electronic permittivity in r²SCAN, and wasn't made self-consistent. Fitted to the screening in the random-phase approximation on r²SCAN's bands, its inverse range is 1.20 Å⁻¹.", "The search can still miss a lower structure. In 91 settled defects of a random sample, twelve further random starting structures at each charge that they held lowered the least energy at some Fermi level by over 0.1 eV in 11, in r²SCAN's first supercell. The median of those falls was 0.4 eV (17% of the gap), and the largest 1.9 eV. Counting unstable charges too, 27 of 424 states fell by over 0.1 eV. This record's values include no such further random structures.", "To scale any error here, 0.1 eV is 7.1% of this crystal's gap in HSE06. The tests and other runs of ours that the methods' notes cite mostly used earlier builds of the programs."], "on r²SCAN+rVV10": ["Aligned by the mean electrostatic potential, HSE06's valence-band top lies 0.24 eV below r²SCAN+rVV10's, and its conduction-band bottom 0.12 eV above r²SCAN+rVV10's, whose gap is 1.06 eV with the supercell's settings. Unless it is said below, a deep level stays put while those edges move, so its depth changes by that edge's shift.", "With r²SCAN+rVV10, VASP also relaxed the states that are stable or nearly so in a larger supercell, of 128 atoms whose images lie 16.6 Å apart, and corrected them likewise. That changed their energies by −0.21 eV at +4, +0.13 eV at +3, +0.11 eV at +2 and −0.03 eV at +1. In that cell they and the perfect crystal were last relaxed with four k-points in place of one, which by itself changed their energies by up to 0.08 eV. The results include those changes, while the structures and the relaxation that follows a capture are the first cell's. Any other charge takes the change of the nearest one that was repeated, or of that one's earlier structure where the larger cell chose another. Counting from the valence-band top, and with the structures that the larger cell chose, the first cell alone gave (+3/+2) at 0.51 eV; (+2/+1) at 1.28 eV; (+1/0) not settled. Not all of that is settled. A still larger cell might move (+4/+3), (+2/+1) and the formation energy by up to as much again, either way.", "The level (+1/0) isn't given: a further electron may well be held like the one before it, but this method can't show how deeply. It isn't known whether the defect can turn negative. It isn't clear whether one of its orbitals shifts with a band edge from r²SCAN to HSE06, which leaves its level (+4/+3) unsettled.", "At a charge of +4, it has 4 P at 2.42 Å. At a charge of +3, with one unpaired electron and 77% of the atoms' spin on one Ti, it has 4 P at 2.46 Å. At a charge of +2, with two unpaired electrons and 79% of the atoms' spin on one Ti, it has 4 P at 2.46 to 2.56 Å. At a charge of +1, with three unpaired electrons and 85% of the atoms' spin on one Ti, it has 4 In at 2.76 to 2.81 Å and 6 P at 2.85 to 2.96 Å.", "From its element at 0 K, whatever else that would form, it costs 1.98 eV less.", "At a charge of +3 the defect can capture an electron from the conduction-band bottom, which frees 0.93 eV. The atoms then move, by 2.0 amu^½ Å in mass-weighted distance, and give 0.18 eV to phonons, so the emission peaks at 0.75 eV. By the forces that set off that motion, the phonons' mean energy is 31 meV, and so the Huang–Rhys factor is 5.7. That makes the band 0.18 eV wide at half its height in the cold, and 0.24 eV at 300 K. The two states' parabolas cross 0.78 eV up, which is the classical barrier to capture without light. Any error in HSE06's gap passes into these energies. Stiff modes rule the phonons' mean energy, so the Huang–Rhys factor is a lower bound. This isn't the light of a transition within Ti's own d or f shells, which wasn't calculated. In our tests of an earlier version of this method in GaN, emission peaks were 0.15 to 0.9 eV too low, or 4 to 26% of its gap.", "At a charge of −2 at least one starting structure didn't settle, or moved atoms too far out for this cell, and is left out. Where Ti has a partly filled d or f shell, its levels are less sure, since r²SCAN misplaces such a shell.", "These further numbers aren't settled. By r²SCAN+rVV10's own states, at +4, +3, +2, +1, 0, −1 and −2, (+1/0) lies 0.60 eV inside the conduction band.", "The energy at a charge of +4 turns on whether one of its orbitals shifts with a band edge from r²SCAN to HSE06, so neither that nor its levels are settled. Whether a charge more positive than +3 is stable isn't known, since that turns on an energy that this method can't give.", "These numbers aren't settled, and are only for information. With the Fermi level at the valence-band top, the formation energy came out at 0.73 eV at a charge of +4 and 4.05 eV or less at 0. A bound isn't a run's energy, but that of the next charge with a weakly bound carrier added. Counted from the valence-band top, the runs put the level (+4/+3) at 0.28 eV.", "With the Fermi level at the valence-band top, the formation energy is 6.81 eV at a charge of −1 and 8.81 eV at −2. By these runs those charges are never stable, and in a larger cell the defect may not keep them.", "The size correction reaches 1.5 eV in the first supercell, so the energy at a charge of +3 is less sure.", "The chemical potentials rest on energies at 0 K in r²SCAN+rVV10, by our DFT code, of the elements, the host and any competing phases, each relaxed within its symmetry and searched for lower magnetic states in small cells. Those phases were picked from lists of known and predicted crystals by earlier calculations and learned potentials' estimates, so one may have been missed. Unmeasured cells that seem to be only the host with a little of the guest weren't counted."], "on HSE06": ["Our DFT code then relaxed the perfect cell and eight of the defect's structures in HSE06, on the same lattice but without dispersion forces. The perfect cell's atoms hardly moved. The valence-band top is the perfect cell's highest level, moved by HSE06's step from its k-point to the true top, and the gap of 1.4 eV is HSE06's by our DFT code.", "At each structure's end our DFT code searched for a lower electronic state, with the net spin free. The atoms were held in that search, so it can miss a state that is lower only once they have moved. For the states that count it found none more than 0.03 eV lower.", "With r²SCAN+rVV10, VASP also relaxed the states that are stable or nearly so in a larger supercell, of 128 atoms whose images lie 16.6 Å apart, and corrected them likewise. That changed their energies by −0.21 eV at +4, +0.13 eV at +3, +0.11 eV at +2 and −0.03 eV at +1. In that cell they and the perfect crystal were last relaxed with four k-points in place of one, which by itself changed their energies by up to 0.08 eV. HSE06 wasn't run in that cell, and its energies at those charges are given the same changes. A still larger cell might move a level by up to as much again, either way. Any other charge takes the change of the nearest one that was repeated, or of that one's earlier structure where the larger cell chose another.", "As the Fermi level rises through the gap, the defect's charge goes from +4 to +3, then +2, then +1, then 0. (+4/+3) lies 0.13 eV above the valence-band top and 1.29 eV below the conduction-band bottom. (+3/+2) lies 0.41 eV above the valence-band top and 1.01 eV below the conduction-band bottom. (+2/+1) lies 1.21 eV above the valence-band top and 0.21 eV below the conduction-band bottom. (+1/0) isn't settled: at a charge of 0, a further electron may well be held like the one before it, but this method can't show by how much. It isn't known whether the defect can turn negative.", "Counting from the valence-band top, the study from r²SCAN+rVV10's energies, in the same gap, has (+4/+3) at 0.27 eV; (+3/+2) at 0.49 eV; (+2/+1) at 1.14 eV; (+1/0) not settled. Not all of that study's levels are settled.", "At a charge of +4, it has 4 P at 2.41 Å. At a charge of +3, with one unpaired electron and 75% of the atoms' spin on one Ti, it has 4 P at 2.46 Å. At a charge of +2, with two unpaired electrons and 68% of the atoms' spin on one Ti, it has 4 P at 2.47 to 2.56 Å. At a charge of +1, with three unpaired electrons and 67% of the atoms' spin on one Ti, it has 4 In at 2.76 to 2.80 Å and 6 P at 2.86 to 2.94 Å.", "The defect's own relaxation in HSE06 gained 0.01 eV at +4, 0.00 eV at +3, 0.01 eV at +2, 0.01 eV at +1, 0.05 eV at 0, 0.02 eV at −1 and 0.02 eV at −2.", "At a charge of +3 the defect can capture an electron from the conduction-band bottom, which frees 1.01 eV. The atoms then move, by 2.0 amu^½ Å in mass-weighted distance, and give 0.21 eV to phonons, so the emission peaks at 0.80 eV. By the forces that set off that motion, the phonons' mean energy is 34 meV, and so the Huang–Rhys factor is 6.3. That makes the band 0.20 eV wide at half its height in the cold, and 0.26 eV at 300 K. The two states' parabolas cross 0.75 eV up, which is the classical barrier to capture without light. Any error in HSE06's gap passes into these energies. Stiff modes rule the phonons' mean energy, so the Huang–Rhys factor is a lower bound. This isn't the light of a transition within Ti's own d or f shells, which wasn't calculated. This hybrid's light, as it's calculated here, wasn't checked against measurement.", "At a charge of −2 at least one starting structure didn't settle, or moved atoms too far out for this cell, and is left out. Where Ti has a partly filled d or f shell, its levels are less sure, since its starting structures and spins come from semilocal functionals, and a hybrid too can misplace such a shell. That near the valence-band top, and at so high a charge, (+4/+3) may not lie in the gap at all, given the error of the correction for the cell's size.", "These further numbers aren't settled. By HSE06's own states, at +4, +3, +2, +1, 0, −1 and −2, (+1/0) lies 0.81 eV inside the conduction band."], "on DD-RSH-CAM": ["Our DFT code then relaxed the perfect cell and eight of the defect's structures in DD-RSH-CAM, on the same lattice but without dispersion forces. The perfect cell's atoms hardly moved. The valence-band top is the perfect cell's highest level, moved by DD-RSH-CAM's step from its k-point to the true top, and the gap of 1.5 eV is DD-RSH-CAM's by our DFT code. DD-RSH-CAM's share of exact exchange falls from 100% at short range to 10% at long range, which is the inverse of the crystal's electronic permittivity, and is half way between at 0.4 Å.", "At each structure's end our DFT code searched for a lower electronic state, with the net spin free. The atoms were held in that search, so it can miss a state that is lower only once they have moved. For the states that count it found none more than 0.03 eV lower.", "With r²SCAN+rVV10, VASP also relaxed the states that are stable or nearly so in a larger supercell, of 128 atoms whose images lie 16.6 Å apart, and corrected them likewise. That changed their energies by −0.21 eV at +4, +0.13 eV at +3, +0.11 eV at +2 and −0.03 eV at +1. In that cell they and the perfect crystal were last relaxed with four k-points in place of one, which by itself changed their energies by up to 0.08 eV. DD-RSH-CAM wasn't run in that cell, and its energies at those charges are given the same changes. A still larger cell might move a level by up to as much again, either way. Any other charge takes the change of the nearest one that was repeated, or of that one's earlier structure where the larger cell chose another.", "As the Fermi level rises through the gap, the defect's charge goes from +4 to +3, then +2, then +1, then 0. (+4/+3) lies 0.01 eV above the valence-band top and 1.44 eV below the conduction-band bottom. (+3/+2) lies 0.35 eV above the valence-band top and 1.10 eV below the conduction-band bottom. (+2/+1) lies 1.37 eV above the valence-band top and 0.08 eV below the conduction-band bottom. (+1/0) isn't settled: at a charge of 0, a further electron may well be held like the one before it, but this method can't show by how much. It isn't known whether the defect can turn negative.", "Counting from the valence-band top, the study from r²SCAN+rVV10's energies, in HSE06's gap of 1.4 eV, has (+4/+3) at 0.27 eV; (+3/+2) at 0.49 eV; (+2/+1) at 1.14 eV; (+1/0) not settled. That puts (+4/+3) 1.14 eV, (+3/+2) 0.93 eV and (+2/+1) 0.27 eV below HSE06's conduction-band bottom. Not all of that study's levels are settled.", "At a charge of +4, it has 4 P at 2.40 Å. At a charge of +3, with one unpaired electron and 80% of the atoms' spin on one Ti, it has 4 P at 2.47 Å. At a charge of +2, with two unpaired electrons and 73% of the atoms' spin on one Ti, it has 4 P at 2.48 to 2.57 Å. At a charge of +1, with three unpaired electrons and 68% of the atoms' spin on one Ti, it has 4 In at 2.77 to 2.81 Å and 6 P at 2.85 to 2.93 Å.", "The defect's own relaxation in DD-RSH-CAM gained 0.01 eV at +4, 0.01 eV at +3, 0.01 eV at +2, 0.01 eV at +1, 0.01 eV at 0, 0.01 eV at −1 and 0.01 eV at −2.", "At a charge of +3 the defect can capture an electron from the conduction-band bottom, which frees 1.10 eV. The atoms then move, by 1.9 amu^½ Å in mass-weighted distance, and give 0.21 eV to phonons, so the emission peaks at 0.89 eV. By the forces that set off that motion, the phonons' mean energy is 35 meV, and so the Huang–Rhys factor is 6.0. That makes the band 0.20 eV wide at half its height in the cold, and 0.26 eV at 300 K. The two states' parabolas cross 0.93 eV up, which is the classical barrier to capture without light. Any error in DD-RSH-CAM's gap passes into these energies. Stiff modes rule the phonons' mean energy, so the Huang–Rhys factor is a lower bound. This isn't the light of a transition within Ti's own d or f shells, which wasn't calculated. This hybrid's light, as it's calculated here, wasn't checked against measurement.", "At a charge of −2 at least one starting structure didn't settle, or moved atoms too far out for this cell, and is left out. Where Ti has a partly filled d or f shell, its levels are less sure, since its starting structures and spins come from semilocal functionals, and a hybrid too can misplace such a shell. That near the valence-band top, and at so high a charge, (+4/+3) may not lie in the gap at all, given the error of the correction for the cell's size.", "These further numbers aren't settled. Another state at a charge of 0 isn't counted, since a carrier has a wide orbital, which in so small a cell gains too much by exchange with itself. If it is counted, then by DD-RSH-CAM's own states, at +4, +3, +2, +1, 0, −1 and −2, (+1/0) lies 0.91 eV inside the conduction band. The energy of so spread an electron depends on the cell. At its one k-point, the perfect crystal's lowest empty level lies 1.21 eV above the conduction-band bottom, and the electron gains up to 0.17 eV by exchange with itself."]}, "run_times": ["HSE06 single point, with a search for lower states, in our DFT code (54 atoms): 14 s on one H200.", "HSE06 relaxation, with a search for lower states, in our DFT code (54 atoms): 12 s on one H200.", "HSE06 band edges of the host in our DFT code (2 atoms): 4 s on 16 vCPUs (AMD EPYC).", "HSE06 relaxation, with a search for lower states, in our DFT code, 8 runs (55 atoms): 287 to 2,675 s each on 8 vCPUs (AMD EPYC, Intel Xeon).", "DD-RSH-CAM single point, with a search for lower states, in our DFT code (54 atoms): 26 s on one H200.", "DD-RSH-CAM relaxation, with a search for lower states, in our DFT code (54 atoms): 10 s on one H200.", "DD-RSH-CAM band edges of the host in our DFT code (2 atoms): 5 s on 16 vCPUs (AMD EPYC).", "DD-RSH-CAM relaxation, with a search for lower states, in our DFT code, 8 runs (55 atoms): 423 to 3,240 s each on 8 vCPUs (AMD EPYC, Intel Xeon).", "HSE06 single point, with a search for lower states, in our DFT code (55 atoms): 2,474 s on 8 vCPUs (Intel Xeon).", "DD-RSH-CAM single point, with a search for lower states, in our DFT code (55 atoms): 1,428 s on 8 vCPUs (Intel Xeon).", "HSE06 single point of a reference in our DFT code (2 atoms): 21 s on 8 vCPUs (AMD EPYC).", "r²SCAN+rVV10 single point, with a search for lower states, in our DFT code, 5 runs (54 to 55 atoms): 41 to 207 s each on 8 vCPUs (AMD EPYC, Intel Xeon).", "r²SCAN+rVV10 single point of a reference in our DFT code (2 atoms): 5 s on 8 vCPUs (AMD EPYC)."]}